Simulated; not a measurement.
{"formula": "HfZr4Zn5", "space_group": "P4/mmm", "property": "surface energy and work function", "of": {"face": "(0 0 1)", "terminations": ["Zn, with Zr at 1.67 Å, Zn at 3.34 Å, Zr at 5.01 Å, Zn at 6.71 Å and Hf at 8.31 Å beneath it as cut", "Zr, with Zn at 1.67 Å, Zr at 3.34 Å, Zn at 5.04 Å and Hf at 6.64 Å beneath it as cut"]}, "method": {"name": "r²SCAN on a slab", "program": "dft", "known_error": "In our r²SCAN tests, work functions were 0.2 eV too low on average and up to 0.7 (37 faces of 16 crystals), and five elements' mean surface energies within 21% of measurement; compounds' are untested."}, "notes": ["The surface stress is rough: in our test on one face of a metal, it went from 0.8 to 1.9 N/m with the mesh and the thickness.", "The cut breaks 36.5 Zr–Zn (2.88 Å), 9.1 Zn–Zn (3.34 Å) and 9.1 Zr–Zr (3.34 Å) bonds per nm², for the two new faces together.", "The slab's two sides differ, so its energy and stress are their means, and any pair of numbers is in the order of the terminations.", "The slab is bare and stoichiometric. A learned potential (PET-OMat) chose its cut and starting positions, from which r²SCAN relaxed it, with its middle held. A reconstruction may have been missed, and no other thickness was tried.", "The values leave out spin–orbit coupling."], "values": {"mean_surface_energy_J_per_m2": 2.03, "work_function_eV": [4.2, 4.04], "mean_tensile_surface_stress_averaged_over_directions_N_per_m": 3.0, "outer_atoms_move_out_from_slab_middle_A": [{"Zn": 0.04}, {"Zr": -0.05}]}, "structure": {"cell": {"a": 3.309, "c": 16.619}, "sites": [["Hf", "1a", 0, 0, 0], ["Zr", "2g", 0, 0, 0.1985], ["Zr", "2g", 0, 0, 0.3994], ["Zn", "1d", 0.5, 0.5, 0.5], ["Zn", "2h", 0.5, 0.5, 0.0965], ["Zn", "2h", 0.5, 0.5, 0.299]], "relaxed_in": "r²SCAN", "starting_structure": "a calculated one from the Alexandria database", "slab": {"atoms": 10, "thickness_A": 16.6, "surface_cell": {"a": 3.31, "b": 3.31, "gamma": 90.0}}}, "ground_state": {"method": "r²SCAN", "program": "dft", "energy_above_hull_meV_per_atom": 6, "magnetic_order": "none"}, "notes_on_the_results": {"notes": ["Another cut of this face gives 2.03 J/m², as the mean of its two sides."]}, "run_times": {"this_property": ["The learned potential PET-OMat, first guess at the structure, which DFT may not use (10 atoms): 7 s on 4 vCPUs (AMD EPYC).", "The learned potential PET-OMat, screening and relaxations of candidate slabs, 3 runs (at most 112 atoms): from 37 s (1 face) to 3.1 min (15 faces) on 16 vCPUs (AMD EPYC), summing to 4.7 min.", "r²SCAN relaxation in a fixed cell, 4 runs (cell with vacuum): from 11 s (10 atoms, 121 k-points, 4 steps) to 71 s (40 atoms, 33 k-points, 7 steps) on 16 vCPUs, summing to 2.4 min.", "r²SCAN single point, 2 runs (10 atoms, 289 k-points, cell with vacuum): 90 to 91 s each on 4 vCPUs (Intel Xeon).", "r²SCAN single point, 5 runs: from 7 s (10 atoms, 1,156 k-points) to 2.6 min (40 atoms, 68 k-points, cell with vacuum) on 16 vCPUs, summing to 4.7 min.", "Together these used 3.4 vCPU-hours.", "These runs were for 4 cuts of its faces together."]}}